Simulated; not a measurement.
{"formula": "Sr6PdSb2", "space_group": "P-62m", "property": "magnetic ground state among collinear orders", "method": {"name": "r²SCAN+rVV10", "program": "dft", "known_error": "On metals with no moment on V to Ni or in an f shell in our tests, it told rightly whether a magnet has a net moment or is an antiferromagnet in 4 of 7, gave moments to 7 of 18 that have no magnetic order, and made weak magnets' moments several times too large. Its competing phases and elements may have used any of our builds. Put on one zero, their energies agreed within 0.13 meV per atom in nine of ten, but about one magnetic run in fifty ended in another state."}, "notes": ["The moments are spins alone, and a site's is that within a sphere whose radius is about 0.4 of its atom's shortest bond.", "A label such as Sr1 counts that element's sites, in the structure's order.", "The values with spin–orbit coupling rest on a further run, with no atom moved and the spins started along c. All the others leave it out."], "caution": "Some of these results are doubtful; see the notes after them.", "values": {"magnetic_order": "ferromagnetic", "kind_of_order_is_decided_in_this_method": false, "net_moment_μB_per_formula_unit": 0.72, "magnetisation_T": 0.026, "site_moments_μB": {"Sr1": 0.05}, "spin_polarisation_at_fermi_level_percent": -64, "with_spin_orbit": {"net_spin_moment_μB_per_formula_unit": 0.49}, "without_it_on_the_same_k_points": {"net_spin_moment_μB_per_formula_unit": 0.49}, "list_of_orders": [{"order": "parallel spins", "energy_meV_per_magnetic_atom": 0}, {"order": "no moments", "energy_meV_per_magnetic_atom": 13.8}]}, "structure": {"cell": {"a": 8.779, "c": 4.784}, "sites": [["Sr", "3f", 0.4127, 0, 0], ["Sr", "3g", 0.7524, 0, 0.5], ["Pd", "1a", 0, 0, 0], ["Sb", "2d", "1/3", "2/3", 0.5]], "relaxed_in": "r²SCAN+rVV10", "starting_structure": "a calculated one from the Alexandria database"}, "ground_state": {"method": "r²SCAN+rVV10", "program": "dft", "energy_above_hull_meV_per_atom": 79}, "notes_on_the_results": {"notes": ["By their coarse meshes of k-points, the list's energies can be several meV off.", "The polarisation is averaged over about 0.1 eV, and is negative since it favours the minority spin.", "The magnetic order is undecided, since a rougher run with opposed spins, which are slight within the atomic spheres, ended near or below parallel spins and wasn't followed up. The values are for the lowest of the other states. DFT often gives a metal weak moments that the real one lacks, so this one's may not be real.", "No state is clearly lower than this one, of those found from seven collinear starts. The list's distances and energies, per magnetic atom, are from rougher runs with fewer k-points, on the structure relaxed from parallel spins. With the two compared states relaxed and with the full k-points, the best other state lies 12.9 meV per magnetic atom higher. Most of the moment lies outside the spheres of the atoms that count as magnetic, so these energies aren't couplings between those atoms' spins. One rougher run, whose opposed spins are slight within the atomic spheres, ended 2.0 meV per magnetic atom above parallel spins, and isn't counted among the other states. So parallel spins may lead by less or not at all. The atoms that count as magnetic here are half of the Sr.", "Its states at the Fermi level have no value with spin–orbit coupling, since the ground state and the further runs with it and without it don't all have the same net moment, which may or may not be the coupling's doing."]}}